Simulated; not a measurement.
{"formula": "Cs2AgPbF6", "space_group": "Fm-3m", "property": "Bader charges", "method": {"name": "r²SCAN, with Bader's analysis of the density", "program": "our DFT code", "known_error": "In our tests on over 100 crystals, our DFT code's and VASP's mean charges of an element differed by 0.01 e in the median, and by about 0.3 e at most, in perchlorates, where our DFT code's match a calculation with all the electrons."}, "notes": ["A Bader charge is not an oxidation state: in a salt it's usually smaller, and in an alloy it also counts how the atoms share the space.", "Our own script averages the atoms' charges, and gives any maximum of the density on a bond between two like atoms of a non-metal or metalloid to those atoms.", "Electrons between the atoms, as in an electride, count as an atom's unless the density has a maximum there.", "The values leave out spin–orbit coupling."], "caution": "The crystal's structure or ground state is in some doubt; see the notes after the results.", "values": {"mean_charges_e": {"Cs": 0.92, "Ag": 1.01, "Pb": 1.76, "F": -0.77}, "mean_basin_volumes_Å3": {"Cs": 34.0, "Ag": 16.5, "Pb": 18.0, "F": 15.5}}, "structure": {"cell": {"a": 9.216}, "sites": [["Cs", "8c", 0.25, 0.25, 0.25], ["Ag", "4a", 0, 0, 0], ["Pb", "4b", 0.5, 0.5, 0.5], ["F", "24e", 0.2495, 0, 0]], "relaxed_in": "r²SCAN", "starting_structure": "a calculated one from the Open Quantum Materials Database"}, "ground_state": {"method": "r²SCAN", "program": "our DFT code", "energy_above_hull_meV_per_atom": 6, "magnetic_order": "none"}, "notes_on_the_results": {"notes": ["The remaining notes are on the crystal's structure and ground state.", "The crystal's relaxation began in space group P2_1/c with 20 atoms in the primitive cell, and ended within 0.03 Å of the higher symmetry of space group Fm-3m.", "In our runs, under 1% of the halogen-rich crystals that began from a measured structure were metals without moments. So the real crystal may distort, split its valences or take moments, and have a gap, though HSE06 seldom opened one in such a metal's own structure."]}, "run_times": {"this_property": ["Our DFT code, r²SCAN single point with Bader charges (10 atoms, 8×8×8 k-mesh): 24 s on 4 vCPUs (Intel Xeon)."]}}